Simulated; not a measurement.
{"formula": "VCr3Rh4", "space_group": "I4/mmm", "property": "magnetic ground state among collinear orders", "method": {"name": "r²SCAN", "program": "dft", "known_error": "On metals of V to Ni other than oxides and halides in our tests, it told rightly whether a magnet has a net moment or is an antiferromagnet in 82 of 96, made strong magnets' net moments 14% too large on average, and gave moments to 13 of 22 that have no magnetic order. Its competing phases and elements may have used any of our builds. Put on one zero, their energies agreed within 0.13 meV per atom in nine of ten, but about one magnetic run in fifty ended in another state."}, "notes": ["The moments are spins alone, and a site's is that within a sphere whose radius is about 0.4 of its atom's shortest bond.", "A label such as Cr1 counts that element's sites, in the structure's order.", "r²SCAN puts the magnetic metals Cr, Fe and Co too low in energy beside many of their compounds, so one that has been made can seem unstable, most of all where that element is among its competing phases.", "Plain r²SCAN's moments in the antiferromagnetic metals that we tested were about right where the measured ones are large, but 1 to 2 μB too high where those are about 2 μB or less. Plain r²SCAN also gives moments, small or large, to many metals that have no magnetic order.", "r²SCAN's large moments on Cr made several metals' volumes over 5% too large in our tests."], "caution": "Some of these results are doubtful; see the notes after them.", "structure": {"cell": {"a": 3.869, "c": 14.54}, "sites": [["V", "2a", 0, 0, 0], ["Cr", "2b", 0, 0, 0.5], ["Cr", "4e", 0, 0, 0.2502], ["Rh", "8g", 0, 0.5, 0.1217]], "relaxed_in": "r²SCAN", "starting_structure": "a calculated one from the Alexandria database"}, "values": {"magnetic_order": "antiferromagnetic", "kind_of_order_is_decided_in_this_method": true, "net_moment_μB_per_formula_unit": 0.0, "site_moments_μB": {"V": [0.8, -0.8], "Cr1": [2.76, -2.76], "Cr2": [2.97, -2.97]}, "list_of_orders": [{"order": "the ground state's order (spins opposed in all of the Cr2–Cr2 pairs at 2.74 Å and none of the Cr1–Cr2 pairs at 3.63 Å)", "energy_meV_per_magnetic_atom": -166}, {"order": "spins opposed in all of the Cr2–Cr2 pairs at 2.74 Å and half of the Cr1–Cr2 pairs at 3.63 Å", "energy_meV_per_magnetic_atom": -131}, {"order": "spins opposed in all of the Cr2–Cr2 pairs at 2.74 Å and all of the Cr1–Cr2 pairs at 3.63 Å", "energy_meV_per_magnetic_atom": -102}, {"order": "parallel spins on Cr1 and Cr2 with V opposed", "energy_meV_per_magnetic_atom": 0}]}, "ground_state": {"method": "r²SCAN", "program": "dft", "energy_above_hull_meV_per_atom": 38}, "notes_on_the_results": {"notes": ["By their coarse meshes of k-points, the list's energies can be several meV off.", "Spins are opposed in all of the Cr1–V pairs at 2.74 Å and in all of the Cr2–Cr2 pairs at 2.74 Å. The spins form alternating (100) layers, 1.9 Å apart.", "This is the lowest state found from 17 collinear starts. The list's distances and energies, per V or Cr atom, are from rougher runs with fewer k-points, on one structure close to the final one. With the two compared states relaxed and with the full k-points, this state lies 137 meV per V or Cr atom below the state whose large Cr spins are parallel. The list leaves out further states, from −34 up."]}}